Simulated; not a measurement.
{"formula": "Ag8Au2Zn", "space_group": "C2/m", "property": "relaxed structure and formation energy", "method": {"name": "r²SCAN", "program": "dft", "known_error": "On alloys and other crystals with few anions or none in our tests, it missed measured formation enthalpies by 0.05 eV per atom and volumes by 1.5% on average. Its competing phases and elements may have used any of our builds. Put on one zero, their energies agreed within 0.13 meV per atom in nine of ten, but about one magnetic run in fifty ended in another state."}, "notes": ["A learned potential took the relaxation's first steps, and DFT finished it. No distortion of lower symmetry was looked for, except any that an order of spins or orbitals brings, so the crystal may be unstable against one.", "The values with spin–orbit coupling rest on a further run, with no atom moved. All the others leave it out.", "The hull is built from a list of measured and predicted phases of these elements, in the same method. Most of those were relaxed by a learned potential and then loosely by DFT, which in a few left the potential's cell as it was.", "In our tests the cohesive energies of 22 transition metals missed by 0.4 eV per atom on average, and a compound carries its elements' errors in proportion.", "The states at the Fermi level are averaged over about 0.1 eV.", "A label such as Ag1 counts that element's sites, in the structure's order.", "The formation energy is relative to fcc Ag, fcc Au and hcp Zn.", "Our list of phases has no other structure of this formula, so none was compared."], "structure": {"cell": {"a": 14.7, "b": 4.102, "c": 6.432, "beta": 104.97}, "sites": [["Ag", "4i", 0.0893, 0, 0.4479], ["Ag", "4i", 0.1798, 0, 0.9099], ["Ag", "4i", 0.3657, 0, 0.8218], ["Ag", "4i", 0.4552, 0, 0.2685], ["Au", "4i", 0.2741, 0, 0.3631], ["Zn", "2a", 0, 0, 0]], "relaxed_in": "r²SCAN", "before_relaxation": {"source": "a calculated one from the Alexandria database", "space_group": "C2/m", "cell": {"a": 14.895, "b": 4.127, "c": 6.52, "beta": 104.88}, "sites": [["Ag", "4i", 0.0894, 0, 0.4476], ["Ag", "4i", 0.1802, 0, 0.9099], ["Ag", "4i", 0.3655, 0, 0.8215], ["Ag", "4i", 0.4549, 0, 0.2691], ["Au", "4i", 0.2744, 0, 0.3642], ["Zn", "2a", 0, 0, 0]]}}, "values": {"formation_energy_eV_per_atom": -0.038, "energy_above_hull_meV_per_atom": 31, "cohesive_energy_eV_per_atom": 2.88, "band_gap_eV": 0.0, "states_at_fermi_level_per_eV_per_atom": 0.25, "unenhanced_sommerfeld_coefficient_mJ_per_K2_per_mol_of_atoms": 0.58, "density_g_per_cm3": 11.72, "volume_Å3_per_atom": 17.03, "magnetic_order": "none", "formation_energy_with_spin_orbit_eV_per_atom": -0.037, "band_gap_with_spin_orbit_eV": 0.0, "states_at_fermi_level_with_spin_orbit_per_eV_per_atom": 0.25, "dimensions_of_bonding": 3, "is_polar": false, "nearest_neighbours_Å": {"Ag–Ag": 2.83, "Ag–Zn": 2.84, "Ag–Au": 2.88}, "neighbours": {"Ag1": "1 Zn at 2.84 Å, 8 Ag (5 at 2.87 and 3 at 2.93 Å) and 3 Au at 2.91 Å [cuboctahedron]", "Ag2": "1 Zn at 2.85 Å, 8 Ag (2 at 2.87, 2 at 2.88 and 4 at 2.93 Å) and 3 Au at 2.89 Å [cuboctahedron]", "Ag3": "7 Ag at 2.83 to 2.93 Å, 2 Zn at 2.87 Å and 3 Au (1 at 2.91 and 2 at 2.93 Å) [cuboctahedron]", "Ag4": "9 Ag at 2.83 to 2.93 Å, 2 Zn at 2.87 Å and 1 Au at 2.88 Å [cuboctahedron]", "Au": "10 Ag at 2.88 to 2.93 Å and 2 Au at 2.91 Å [cuboctahedron]", "Zn": "12 Ag (2 at 2.84, 2 at 2.85 and 8 at 2.87 Å) [cuboctahedron]"}, "lowest_mixture_of_other_formulas": [{"formula": "Ag8Au", "space_group": "I4/mmm", "share_of_atoms": 0.654, "formation_energy_eV_per_atom": -0.03, "structure_is_from": "Alexandria"}, {"formula": "AgAuZn", "space_group": "P6_3/mmc", "share_of_atoms": 0.273, "formation_energy_eV_per_atom": -0.169, "structure_is_by_analogy": true}, {"formula": "Ag3Au", "space_group": "Pm-3m", "share_of_atoms": 0.073, "formation_energy_eV_per_atom": -0.059, "structure_is_from": "the Materials Project"}], "energy_above_that_mixture_meV_per_atom": 31}, "notes_on_the_results": {"notes": ["No lower state came from starting with parallel spins."]}, "run_times": {"relaxation_and_ground_state": ["The learned potential PET-MAD, first guess at the structure, which DFT may not use (11 atoms): 15 s on 4 vCPUs (AMD EPYC).", "r²SCAN single point, 2 runs (11 atoms): 14 s (200 k-points, light settings) and 16 s (60 k-points, spin-polarised) on 4 vCPUs (AMD EPYC).", "r²SCAN single point, 3 runs (11 atoms): from 7 s (200 k-points, spin-polarised, light settings) to 16 s (540 k-points) on 16 vCPUs (AMD EPYC), summing to 34 s.", "r²SCAN relaxation, 2 runs (11 atoms): 13 s (225 k-points, 5 steps) and 37 s (540 k-points, 6 steps) on 16 vCPUs (AMD EPYC).", "r²SCAN single point with band energies (11 atoms, 240 k-points, bands at 366 k-points): 16 s on 16 vCPUs (AMD EPYC).", "r²SCAN single point with density of states (11 atoms, 135 k-points, 1,080-point k-mesh for the density of states): 13 s on 16 vCPUs (AMD EPYC).", "r²SCAN+SOC single point with density of states (11 atoms, 135 k-points, 1,080-point k-mesh for the density of states): 55 s on 16 vCPUs (AMD EPYC).", "Together these used 48 vCPU-minutes."]}}